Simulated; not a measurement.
{"formula": "CuGaTeSe", "space_group": "Cc", "property": "surface energy and band edges", "of": {"face": "(1 1 0)", "terminations": ["Se, with Ga at 0.68 Å, Se at 1.32 Å and Ga at 1.87 Å beneath it as cut", "Cu, with Te at 0.79 Å beneath it as cut"]}, "method": {"name": "r²SCAN+rVV10 on a slab, with HSE06 for the band edges that are marked so", "program": "dft", "known_error": "In our tests on ten faces, ionisation energies were on average 0.4 eV off in HSE06 and 0.8 in r²SCAN, and up to 1.1 and 1.7 too low (MgO), and seven faces' affinities 0.3 and 0.4 eV off on average, and up to 0.9 and 1.2; the surface energy is untested."}, "notes": ["The cut breaks 8.1 Cu–Se (2.40 to 2.41 Å) and 2.7 Ga–Te (2.61 Å) bonds per nm², for the two new faces together.", "The slab's two sides differ, so its energy and stress are their means, and any pair of numbers is in the order of the terminations.", "The slab is bare and stoichiometric. A learned potential (PET-OMat) chose its cut and starting positions, from which r²SCAN+rVV10 relaxed it, with its middle held. A reconstruction may have been missed.", "The values leave out spin–orbit coupling.", "The remaining notes are on the crystal's structure and ground state.", "r²SCAN+rVV10 puts Cu's and Ag's filled d levels too high, so such a compound's gap is typically 0.6 to 1.1 eV too narrow, and can close."], "caution": "Some of these results are doubtful; see the notes after them.", "values": {"mean_surface_energy_J_per_m2": 0.6, "ionisation_energy_eV": [5.14, 4.74], "electron_affinity_eV": [4.47, 4.07], "ionisation_energy_hse06_eV": [5.55, 5.15], "electron_affinity_hse06_eV": [4.19, 3.79], "mean_tensile_surface_stress_averaged_over_directions_N_per_m": 0.1, "outer_atoms_move_out_from_slab_middle_A": [{"Se": -0.06}, {"Cu": -1.06}]}, "structure": {"cell": {"a": 8.189, "b": 8.187, "c": 7.026, "beta": 125.01}, "sites": [["Cu", "4a", 0, 0.138, 0], ["Ga", "4a", 0.0242, 0.3854, 0.4995], ["Te", "4a", 0.1337, 0.1195, 0.7503], ["Se", "4a", 0.1417, 0.3725, 0.2492]], "relaxed_in": "r²SCAN+rVV10", "starting_structure": "a calculated one from the Open Quantum Materials Database", "slab": {"atoms": 32, "thickness_A": 20.8, "surface_cell": {"a": 5.79, "b": 7.03, "gamma": 113.9}}}, "ground_state": {"method": "r²SCAN+rVV10", "program": "dft", "energy_above_hull_meV_per_atom": 14, "magnetic_order": "none"}, "notes_on_the_results": {"notes": ["Relaxing forms new Cu–Cu bonds of 2.62 Å.", "It moves Cu atoms by up to 1.4 Å, so the values are of a face that has rearranged, and may no longer end as it was cut.", "Another cut of this face gives 0.58 J/m², as the mean of its two sides."]}, "run_times": {"this_property": ["The learned potential PET-OMat, first guess at the structure, which DFT may not use (8 atoms): 10 s on 4 vCPUs (AMD EPYC).", "The learned potential PET-OMat, screening and relaxations of candidate slabs, 3 runs (at most 128 atoms): from 51 s (1 face) to 5.8 min (14 faces) on 16 vCPUs (AMD EPYC), summing to 7.6 min.", "r²SCAN+rVV10 relaxation in a fixed cell, 12 runs (16 k-points, cell with vacuum): from 43 s (24 atoms, 5 steps) to 84 s (40 atoms, 7 steps) on 16 vCPUs (AMD EPYC), summing to 11 min.", "r²SCAN+rVV10 single point, 20 runs (cell with vacuum): from 17 s (24 atoms, 9 k-points) to 55 s (32 atoms, 20 k-points) on 16 vCPUs (AMD EPYC), summing to 12 min.", "r²SCAN+rVV10 single point, 5 runs: from 30 s (8 atoms, 140 k-points) to 60 s (24 atoms, 9 k-points, cell with vacuum) on 4 vCPUs (AMD EPYC), summing to 3.6 min.", "r²SCAN+rVV10 single point with band energies, 6 runs (cell with vacuum): from 61 s (32 atoms, 20 k-points, bands at 29 k-points) to 1.7 min (40 atoms, 16 k-points, bands at 20 k-points) on 16 vCPUs (AMD EPYC), summing to 8.0 min.", "r²SCAN+rVV10 single point with band energies, 2 runs (8 atoms, bands at 1 k-point): 14 s (75 k-points) and 18 s (100 k-points) on 4 vCPUs (AMD EPYC).", "HSE06 single point with band energies (8 atoms, 75 k-points, bands at 2 k-points): 36 s on 16 vCPUs (AMD EPYC).", "HSE06 single point, 6 runs (24 atoms, 9 k-points, cell with vacuum): 8.0 to 16 min each on 16 vCPUs (AMD EPYC), summing to 66 min.", "Together these used 28 vCPU-hours.", "These runs were for 6 cuts of its faces together."]}}